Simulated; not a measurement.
{"formula": "Rb4MgF6", "space_group": "R-3c", "property": "relaxed structure and formation energy", "method": {"name": "r²SCAN", "program": "dft", "known_error": "On oxides and halides in our tests, it missed measured formation enthalpies by 0.07 eV per atom and volumes by 1% on average. Its competing phases and elements may have used any of our builds. Put on one zero, their energies agreed within 0.13 meV per atom in nine of ten, but about one magnetic run in fifty ended in another state."}, "notes": ["A learned potential took the relaxation's first steps, and DFT finished it. No distortion of lower symmetry was looked for, except any that an order of spins or orbitals brings, so the crystal may be unstable against one.", "The hull is built from a list of measured and predicted phases of these elements, in the same method. Most of those were relaxed by a learned potential and then loosely by DFT, which in a few left the potential's cell as it was.", "A label such as Rb1 counts that element's sites, in the structure's order.", "The formation energy is relative to bcc Rb, hcp Mg and F₂ molecules.", "Our list of phases has no other structure of this formula, so none was compared.", "The gap of a halide in r²SCAN is typically 25 to 35% too narrow, by our tests."], "values": {"formation_energy_eV_per_atom": -3.16, "energy_above_hull_meV_per_atom": 27, "cohesive_energy_eV_per_atom": 4.07, "band_gap_eV": 6.46, "gap_is_direct": true, "least_direct_gap_eV": 6.46, "density_g_per_cm3": 3.85, "volume_Å3_per_atom": 18.81, "magnetic_order": "none", "dimensions_of_bonding": 3, "is_polar": false, "nearest_neighbours_Å": {"Mg–F": 2.03, "Rb–F": 2.7}, "neighbours": {"Rb1": "6 F at 2.70 Å", "Rb2": "8 F at 2.83 to 3.02 Å", "Mg": "6 F at 2.03 Å [MgF₆ octahedron]", "F": "1 Mg at 2.03 Å and 5 Rb at 2.70 to 3.02 Å"}, "shortest_distances_of_other_pairs_Å": {"Rb–Mg": 3.31, "Rb–Rb": 3.77}, "lowest_mixture_of_other_formulas": [{"formula": "Rb2MgF4", "space_group": "I4/mmm", "share_of_atoms": 0.636, "formation_energy_eV_per_atom": -3.368, "structure_is_from": "the Materials Project"}, {"formula": "RbF", "space_group": "Fm-3m", "share_of_atoms": 0.364, "formation_energy_eV_per_atom": -2.87, "structure_is_from": "the Materials Project"}], "energy_above_that_mixture_meV_per_atom": 27}, "structure": {"cell": {"a": 10.404, "c": 13.243}, "sites": [["Rb", "6a", 0, 0, 0.25], ["Rb", "18e", 0.3623, 0, 0.25], ["Mg", "6b", 0, 0, 0], ["F", "36f", 0.0187, 0.1674, 0.4114]], "relaxed_in": "r²SCAN", "before_relaxation": {"source": "a calculated one from the Alexandria database", "space_group": "R-3c", "cell": {"a": 10.637, "c": 13.399}, "sites": [["Rb", "6a", 0, 0, 0.25], ["Rb", "18e", 0.364, 0, 0.25], ["Mg", "6b", 0, 0, 0], ["F", "36f", 0.0211, 0.1676, 0.411]]}}, "notes_on_the_results": {"notes": ["The relaxed crystal is itself among the listed phases, one from Alexandria.", "No moments survive from a start with parallel spins.", "The band gap is direct, at Γ."]}, "run_times": {"relaxation_and_ground_state": ["The learned potential PET-MAD, first guess at the structure, which DFT may not use (22 atoms): 16 s on 4 vCPUs (AMD EPYC).", "r²SCAN single point, 2 runs (22 atoms): 10 s (3×3×3 k-mesh, spin-polarised) and 18 s (108 k-points) on 4 vCPUs (AMD EPYC).", "r²SCAN relaxation (22 atoms, 3×3×3 k-mesh, 5 steps): 5 s on 16 vCPUs (AMD EPYC).", "r²SCAN single point with band energies (22 atoms, 3×3×3 k-mesh, bands at 23 k-points): 4 s on 16 vCPUs (AMD EPYC).", "r²SCAN single point with band energies (22 atoms, 3×3×3 k-mesh, bands at 3 k-points): 11 s on 4 vCPUs (Intel Xeon).", "Together these used 6.1 vCPU-minutes."]}}